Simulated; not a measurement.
{"material": "Al0.75Sc0.25N with Hf on 6.25% of the cation sites and compensating vacancies on 2.08% of the cation sites, as a (0001) film at +1% biaxial strain", "series": ["Al0.75Sc0.25N with 3 Hf on cation sites and 1 cation vacancy, in a cell of 48 formula units, as a film: the strain changes", "Al0.75Sc0.25N with 3 X on cation sites and 1 cation vacancy, in a cell of 48 formula units, as a film at +1% strain: the element X changes"], "method": "Plane-wave PAW DFT in our DFT code, with static nuclei, in a neutral periodic cell of 48 formula units, Al32Sc12Hf3N48. Structures were searched with the learned potential PET-MAD, which also proposed the steps, and relaxed on r²SCAN+rVV10's forces at the k-point (¼, ¼, ¼). Values in r²SCAN, PBEsol and LDA are each relaxed again in that functional, on its own lattice, and HSE06's are single points on the r²SCAN+rVV10 structures. Energies, gaps and charges are taken on four k-points that include Γ, after a search for lower electronic states, which also tries spin in the main method, and in the others if the gap is narrow. A gap is between the last filled and the first empty level there, a defect's included. The smooth cutoff is centred at 570 eV, or 510 eV in HSE06. The film is a bulk cell with no surfaces, whose plane is held at this strain from the same composition's stress-free wurtzite phase (positive is tensile). Its height is free. The cations are in one fixed quasi-random arrangement. Coordinations are Hoppe's effective ones, with their weighted bond lengths. The dopants' and vacancies' sites aren't searched again in the reversed state, so it can differ in energy. Uniform reversal is a climbing elastic band on which the columns of atoms along c are held in step. The atoms are otherwise free. A barrier is its top over the starting state. That top wasn't tested for a second unstable direction, so a lower way may lie beside it. The polarisation is half the charge that a reversal moves along c, by Berry phases. Those phases, and the images' and the reversed state's energies, are at (¼, ¼, ¼). The steepest slope is the field along c at which the band's own path would run downhill throughout. Nothing is relaxed in a field, so it only estimates the intrinsic coercive field. Real films switch by nuclei and moving walls, at lower fields. The free path holds no atoms, and its barrier depends on the cell's size. It was searched with PET-MAD, on which its way between the saddles rests. The other methods have only the saddle that is highest in the main one.", "known_errors": ["The checks against measurements give mean differences, for r²SCAN+rVV10 unless another method is named. Our marks were set beforehand. A value's is in brackets, and changes between compositions or stresses have to be within 50% of their size, with 80% going the right way.", "The polarisation, against the remanent one of AlScN, AlBN, AlYN, AlGdN, GaScN and ZnMgO films: 7% off on 15 values (mark 10%); the changes are 37% off; 6 of 6 go the right way. This met our marks.", "The steepest slope of a uniform reversal's energy against its polarisation, in stress-free cells, against alloy films' coercive fields: 4.0 times as large on 9 values (mark 50%). This missed our marks. In clamped AlScN it's 6 times. Films switch by nuclei and moving walls.", "That slope's relative changes, against those of coercive fields: the changes are 39% off; 12 of 14 go the right way. This met our marks.", "Barriers have no measured values. Other dopants weren't checked, nor the effects of vacancies.", "VASP's r²SCAN+rVV10 differs by 1% on 6 barriers (of 228 meV per formula unit on average).", "In undoped crystals, on 24 barriers (of 409 meV per formula unit on average), the differences from the RPA are 3% for r²SCAN+rVV10, 4% for r²SCAN, 8% for PBEsol, 4% for LDA and 2% for HSE06.", "The free path is searched twice, the second time harder, and the lower sound one is kept. ", "Our DFT code warns that the Berry phases' mesh is coarse, but 2×2×4 k-points changed 7 polarisations by 0.2% at most.", "Another quasi-random arrangement of the dopants changed 12 uniform barriers by 4% on average, and 19 meV per formula unit at most."], "starting_state": {"r²SCAN+rVV10": {"a_A": 3.306, "c_A": 4.866, "c_over_a": 1.472, "mean_u": 0.4095, "least_and_most_buckling_of_a_column_A": [0.06, 0.56], "volume_per_cation_site_A3": 23.03, "by_element": {"Al": {"coordination": 4.0, "bond_A": 1.909, "bader_charge_e": 2.5}, "Sc": {"coordination": 4.1, "bond_A": 2.098, "bader_charge_e": 1.89}, "Hf": {"coordination": 4.5, "bond_A": 2.093, "bader_charge_e": 2.36}, "N": {"coordination": 3.7, "bond_A": 1.95, "bader_charge_e": -2.28}}, "mean_stress_in_the_plane_GPa": 3.0}, "gap_eV": {"r²SCAN+rVV10": 2.84, "HSE06": 3.67}}, "uniform_reversal": {"by the layered hexagonal structure": {"motion": "Each buckled layer flattens, and buckles the other way.", "barrier_meV_per_formula_unit": {"r²SCAN+rVV10": 146.3, "r²SCAN": 155.8, "PBEsol": 108.1, "LDA": 102.6, "HSE06": 146.9}, "polarisation_uC_per_cm2": {"r²SCAN+rVV10": 94.7, "r²SCAN": 95.8, "PBEsol": 91.3, "LDA": 91.0}, "steepest_slope_as_a_field_there_and_back_MV_per_cm": {"r²SCAN+rVV10": [16.6, 15.8], "r²SCAN": [17.2, 16.6], "PBEsol": [12.9, 12.3], "LDA": [12.8, 11.8]}, "reversed_state's_energy_meV_per_formula_unit": {"r²SCAN+rVV10": 9.0, "r²SCAN": 8.6, "PBEsol": 8.0, "LDA": 8.7}, "r²SCAN+rVV10": {"anions'_mean_travel_against_the_cations_A": 0.889, "effective_charge_of_an_anion_over_that_travel_e": -3.06, "images": {"charge_switched_uC_per_cm2": [0.0, 6.8, 16.1, 28.5, 44.8, 67.5, 95.7, 119.7, 141.3, 158.9, 172.3, 182.2, 189.4], "energy_meV_per_formula_unit": [0.0, 7.2, 27.1, 56.5, 91.7, 128.4, 145.9, 133.2, 102.1, 66.5, 36.0, 16.1, 9.0], "largest_force_left_eV_per_A": 0.03}}, "top": {"r²SCAN+rVV10": {"a_A": 3.306, "c_A": 4.446, "c_over_a": 1.345, "mean_u": 0.5009, "least_and_most_buckling_of_a_column_A": [-0.04, 0.05], "volume_per_cation_site_A3": 21.04, "by_element": {"Al": {"coordination": 3.8, "bond_A": 1.891, "bader_charge_e": 2.52}, "Sc": {"coordination": 4.5, "bond_A": 2.065, "bader_charge_e": 1.86}, "Hf": {"coordination": 4.6, "bond_A": 2.051, "bader_charge_e": 2.33}, "N": {"coordination": 3.8, "bond_A": 1.937, "bader_charge_e": -2.29}}, "mean_stress_in_the_plane_GPa": -15.7}, "gap_eV": {"r²SCAN+rVV10": 1.97, "HSE06": 2.75}}}}, "lowest_free_path_found": {"search": "PET-MAD relaxed 10 paths, towards 1 reversed state. The one that was kept, by its r²SCAN+rVV10 top, began as the route by the layered hexagonal structure, taken by single columns. It has 14 high summits in PET-MAD, of which r²SCAN+rVV10 refined 1.", "barrier_meV_per_formula_unit": {"r²SCAN+rVV10": 42.1, "r²SCAN": 41.7, "PBEsol": 37.9, "LDA": 38.1, "HSE06": 40.5}, "r²SCAN+rVV10": {"barrier_eV_per_cell": 2.02, "barrier_over_the_lowest_uniform_one": 0.29, "columns_at_the_top": {"under a fifth of the way": 10, "on their way": 1, "over four fifths of the way": 13}}, "top": {"r²SCAN+rVV10": {"a_A": 3.306, "c_A": 4.847, "c_over_a": 1.466, "mean_u": 0.516, "least_and_most_buckling_of_a_column_A": [-0.55, 0.54], "volume_per_cation_site_A3": 22.94, "by_element": {"Al": {"coordination": 3.9, "bond_A": 1.902, "bader_charge_e": 2.5}, "Sc": {"coordination": 4.2, "bond_A": 2.099, "bader_charge_e": 1.89}, "Hf": {"coordination": 4.5, "bond_A": 2.086, "bader_charge_e": 2.37}, "N": {"coordination": 3.7, "bond_A": 1.944, "bader_charge_e": -2.29}}, "mean_stress_in_the_plane_GPa": 0.7}, "gap_eV": {"r²SCAN+rVV10": 2.86, "HSE06": 3.69}}}, "changes": {"from": "Al0.75Sc0.25N with Hf on 6.25% of the cation sites and compensating vacancies on 2.08% of the cation sites, as a (0001) film at 0% biaxial strain", "the barrier to uniform reversal by the layered hexagonal structure, in meV per formula unit": {"r²SCAN+rVV10": -52.3, "r²SCAN": -51.9, "PBEsol": -49.2, "LDA": -50.7, "HSE06": -51.5, "methods_agree_on_the_sign": "yes"}, "the barrier on the lowest free path found, in meV per formula unit": {"r²SCAN+rVV10": -15.2, "r²SCAN": -14.7, "PBEsol": -14.6, "LDA": -15.3, "HSE06": -14.3, "methods_agree_on_the_sign": "yes"}, "the polarisation that reverses by the layered hexagonal structure, in μC/cm²": {"r²SCAN+rVV10": -7.1, "r²SCAN": -6.8, "PBEsol": -8.0, "LDA": -8.5, "methods_agree_on_the_sign": "yes"}}, "r²SCAN+rVV10_structure_at_the_top_by_the_layered_hexagonal_structure": {"cell_A": [[9.919, 0.0, 0.0], [0.0, 11.453, 0.0], [0.0, 0.0, 8.891]], "fractional_positions": {"Al": "0.9977 0.0049 0.9776; 0.1561 0.2541 0.9770; 0.0013 0.1624 0.2297; 0.1691 0.4088 0.2257; 0.9973 0.0003 0.4761; 0.1579 0.2503 0.4739; 0.9967 0.1629 0.7234; 0.1633 0.4169 0.7237; 0.0017 0.4949 0.9799; 0.1622 0.9244 0.2281; 0.0031 0.4966 0.4725; 0.1628 0.7538 0.4831; 0.9961 0.6681 0.7235; 0.1595 0.9198 0.7246; 0.3291 0.1713 0.2274; 0.5013 0.4096 0.2431; 0.5035 0.2432 0.4716; 0.3296 0.4962 0.9747; 0.5033 0.7514 0.9729; 0.5007 0.9217 0.2293; 0.5022 0.7590 0.4857; 0.5027 0.9187 0.7258; 0.8393 0.2442 0.9845; 0.6665 0.1602 0.2312; 0.6709 0.9972 0.4768; 0.8356 0.2373 0.4710; 0.6706 0.1575 0.7218; 0.8328 0.7538 0.9657; 0.8354 0.9227 0.2326; 0.8342 0.7577 0.4911; 0.6717 0.6754 0.7093; 0.8383 0.9195 0.7226", "Sc": "0.1607 0.7522 0.9682; 0.3288 0.0029 0.9778; 0.5032 0.2524 0.9781; 0.3303 0.9992 0.4754; 0.3263 0.1738 0.7231; 0.5135 0.4180 0.6951; 0.3370 0.6675 0.2243; 0.3312 0.4965 0.4703; 0.3353 0.6685 0.7248; 0.6733 0.9944 0.9777; 0.8285 0.4074 0.2471; 0.6640 0.6655 0.2633", "Hf": "0.9961 0.6691 0.2312; 0.8382 0.4121 0.7104; 0.6688 0.5079 0.9795", "N": "0.9990 0.0016 0.2288; 0.1618 0.2472 0.2271; 0.0016 0.1607 0.4752; 0.1561 0.4101 0.4739; 0.9998 0.0023 0.7262; 0.1445 0.2580 0.7257; 0.9998 0.1660 0.9795; 0.1640 0.4175 0.9775; 0.0104 0.4930 0.2280; 0.1637 0.7637 0.2282; 0.9990 0.6648 0.4786; 0.1511 0.9127 0.4759; 0.0101 0.5085 0.7257; 0.1516 0.7571 0.7257; 0.9836 0.6568 0.9779; 0.1530 0.9237 0.9782; 0.3312 0.0046 0.2283; 0.5013 0.2426 0.2300; 0.3277 0.1780 0.4744; 0.5002 0.4027 0.4685; 0.3301 0.9910 0.7254; 0.5147 0.2410 0.7224; 0.3181 0.1788 0.9778; 0.4923 0.4247 0.9779; 0.3331 0.4860 0.2225; 0.5002 0.7638 0.2309; 0.3320 0.6822 0.4790; 0.5100 0.9191 0.4791; 0.3257 0.4918 0.7252; 0.5109 0.7580 0.7282; 0.3422 0.6618 0.9759; 0.4973 0.9093 0.9778; 0.6679 0.9977 0.2321; 0.8334 0.2312 0.2328; 0.6681 0.1600 0.4739; 0.8550 0.3997 0.4797; 0.6703 0.9955 0.7239; 0.8318 0.2332 0.7234; 0.6806 0.1681 0.9808; 0.8464 0.4058 0.9744; 0.6572 0.4934 0.2122; 0.8319 0.7643 0.2328; 0.6687 0.6872 0.4901; 0.8365 0.9205 0.4808; 0.6803 0.5162 0.7398; 0.8391 0.7553 0.7240; 0.6692 0.6838 0.9711; 0.8501 0.9112 0.9759"}}, "run_times": ["one route's r²SCAN+rVV10 relaxations and elastic bands in our DFT code, with starts and steps from PET-MAD (95 atoms): 634 s on 8 vCPUs (AMD EPYC 9755).", "a search for paths with PET-MAD, and its r²SCAN+rVV10 saddles in our DFT code, 2 runs (95 atoms): 1,978 to 4,480 s each on 16 vCPUs (Intel Xeon 6975P-C).", "r²SCAN+rVV10 single points in our DFT code, with a search for lower electronic states and Bader charges (95 atoms): 605 s on 8 vCPUs (AMD EPYC 9755).", "the phases, bands and saddle relaxed again in r²SCAN, in our DFT code, with steps from PET-MAD (95 atoms): 519 s on 8 vCPUs (AMD EPYC 9755).", "r²SCAN single points in our DFT code, with a search for lower electronic states (95 atoms): 195 s on 8 vCPUs (AMD EPYC 9755).", "the phases, bands and saddle relaxed again in PBEsol, in our DFT code, with steps from PET-MAD (95 atoms): 457 s on 8 vCPUs (AMD EPYC 9755).", "PBEsol single points in our DFT code, with a search for lower electronic states (95 atoms): 57 s on 8 vCPUs (AMD EPYC 9755).", "the phases, bands and saddle relaxed again in LDA, in our DFT code, with steps from PET-MAD (95 atoms): 410 s on 8 vCPUs (AMD EPYC 9755).", "LDA single points in our DFT code, with a search for lower electronic states (95 atoms): 57 s on 8 vCPUs (AMD EPYC 9755).", "HSE06 single points in our DFT code, with a search for lower electronic states (95 atoms): 28 s on one H100.", "r²SCAN+rVV10 single points in our DFT code, with a search for lower electronic states and Berry phases (95 atoms): 466 s on 8 vCPUs (AMD EPYC 9755).", "r²SCAN single points in our DFT code, with a search for lower electronic states and Berry phases (95 atoms): 615 s on 8 vCPUs (AMD EPYC 9755).", "PBEsol single points in our DFT code, with a search for lower electronic states and Berry phases (95 atoms): 105 s on 8 vCPUs (AMD EPYC 9755).", "LDA single points in our DFT code, with a search for lower electronic states and Berry phases (95 atoms): 98 s on 8 vCPUs (AMD EPYC 9755)."]}